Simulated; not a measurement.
{"formula": "TlCaYCl6", "space_group": "P-31c", "property": "refractive index and optical absorption", "method": {"name": "r²SCAN+rVV10 by independent particles, moved to HSE06's gap, without excitons, local fields, phonons or spin–orbit coupling", "program": "dft", "known_error": "In our tests on 54 crystals with direct gaps over 1.2 eV, it missed the refractive index measured below the gap by 3% on average, while Abbe numbers were about a quarter too high, and absorption near the edge was often only half the measured."}, "notes": ["If p, d or f levels of Tl form a band edge, spin–orbit coupling mixes them, which can brighten a weak or forbidden transition, though not one that parity forbids, and can shrink the spread between polarisations.", "The onsets share the error of HSE06's gap. In our tests on ten halides of Tl or Pb, HSE06 without spin–orbit coupling missed the measured gap by 0.3 eV on average, either way.", "In our tests on five halides of Tl or Pb, HSE06's gap with the coupling was 0.4 to 1.0 eV narrower than the measured one.", "The remaining notes are on the crystal's structure and ground state.", "The gap of a halide in r²SCAN+rVV10 is typically 25 to 35% too narrow, by our tests.", "With spin–orbit coupling a gap in r²SCAN+rVV10 is usually too narrow, so it needn't be nearer the real one than the gap without."], "caution": "Some of these results are doubtful; see the notes after them.", "structure": {"cell": {"a": 7.049, "c": 13.016}, "sites": [["Tl", "2b", 0, 0, 0], ["Ca", "2c", "1/3", "2/3", 0.25], ["Y", "2d", "2/3", "1/3", 0.25], ["Cl", "12i", 0.0091, 0.3795, 0.6339]], "relaxed_in": "r²SCAN+rVV10", "starting_structure": "a calculated one from the Alexandria database"}, "values": {"refractive_index_at_long_wavelengths": 1.75, "electronic_permittivity": 3.05, "refractive_index_at_589_nm": 1.78, "refractive_index_at_589_nm_by_polarisation": {"across c": 1.78, "along c": 1.77}, "birefringence_at_long_wavelengths": 0.011, "birefringence_at_589_nm": 0.011, "abbe_number": 33, "onset_of_direct_absorption_at_1_per_μm_eV": 5.58, "onset_above_band_gap_eV": 0.26, "onset_of_direct_absorption_at_10_per_μm_eV": 5.74, "direct_absorption_at_589_nm_per_μm": 0, "efficiency_of_an_ideal_solar_cell_0.5_μm_thick_by_direct_absorption_percent": 0.0}, "ground_state": {"method": "r²SCAN+rVV10", "program": "dft", "energy_above_hull_meV_per_atom": 33, "magnetic_order": "none"}, "notes_on_the_results": {"notes": ["Every transition is moved up by 0.71 eV, which makes the least direct gap 5.53 eV, as in HSE06. The band gap in HSE06 is 5.32 eV, and without phonons nothing is absorbed between the two.", "The transition across r²SCAN+rVV10's least direct gap, at Γ, is weak: its Kane energy 2|p|²/m is 0.92 eV, as a mean over polarisations (1.4 across c and 0.00 along c). That is summed over the 2 transitions within about 0.03 eV of the lowest. The first transition at that point whose mean Kane energy is 1 eV or more lies 0.48 eV higher.", "Some polarisation reaches 1 per μm at 5.56 eV, and at 5.64 eV all of them do, a spread of 0.08 eV. By axis, it is first reached at 5.56 eV across c and 5.64 eV along c.", "Up to 13 eV, the mean ε₂, smoothed by 0.1 eV, has peaks of 2.5 at 5.9 eV, 5.8 at 7.0 eV, 3.5 at 8.8 eV and 3.3 at 10.0 eV.", "Spin–orbit coupling, which is left out, narrows the least direct gap by 0.45 eV, and may move the onsets by as much."]}, "run_times": {"this_property": ["HSE06 single point with band energies (18 atoms, 12 k-points, bands at 4 k-points): 28 s on 16 vCPUs (AMD EPYC).", "r²SCAN+rVV10 single point with independent-particle optics (18 atoms, 48 k-points, 194 bands, k·p interpolation between the k-points): 68 s on 4 vCPUs (Intel Xeon).", "r²SCAN+rVV10 single point with independent-particle optics (18 atoms, 48 k-points, 1 k-point for the optics, 73 empty bands): 35 s on 4 vCPUs (Intel Xeon).", "Together these used 14 vCPU-minutes."]}}